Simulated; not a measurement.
{"material": "amorphous Ge₂₁In₂₀P₁₂Se₄₇", "family": "selector and phase-change alloys", "design": {"base": "Se", "second": "P", "second_percent": 12, "third": "In", "third_percent": 20, "fourth": "Ge", "fourth_percent": 21}, "nominal_atomic_percent": {"Ge": 21.0, "In": 20.0, "P": 12.0, "Se": 47.0}, "method": "One cell of this glass, which learned potentials quenched from the melt and DFT then relaxed. One cell's values scatter about the glass's. The melts were cooled under a load, which was chosen to bring six trial glasses near their measured densities. So fast a quench leaves more disorder than a real glass has, and the composition may really crystallise or unmix. VASP then calculated the cells in r²SCAN+rVV10 at one k-point, without spin. A cell counts as relaxed if no force is over 0.15 eV/Å. A learned potential proposes how the ions follow a strain or a field, and directions in which it slides are pinned. That can leave one cell's modulus a fifth too high. The moduli are Voigt's averages, an upper bound. Neighbours are counted within 0.4 Å of the sum of their covalent radii but not across four-membered rings, and their means are over the atoms. The mean bond length averages each kind of bond's median. The formation energy is from the elements' crystals and molecules, whose runs had their own cutoff and k-meshes, with no correction. The electrons' responses are plain r²SCAN's. The spectrum is of independent electrons on a finer mesh, with the empty bands raised by HSE06's shift. Tauc's line is fitted where α is 100,000 to 400,000 per cm. The index is at 1550 nm, from that spectrum alone. The index leaves out the defects' absorption, below the Tauc gap or under 0.25 eV in r²SCAN. A nearly gapless cell's index can be a fifth from the others'.", "check_against_measurements": {"summary": "Against measurements on chalcogenide films and glasses, this method's mean error, and its root-mean-square error in a change, were: density 3% low and 4% (32 cases, and 1 with no value); Young's modulus 14% low and 20% (32 cases); index 7% high and 11% (18 cases); dielectric constant κ 4% high and 24% (8 cases, and 2 with no value); Tauc gap 22% low and 29% (27 cases). Over amorphous materials of all sorts, they were 1% high and 2% for 50 bond lengths, and 1% high and 13% for 53 coordination numbers. Between like materials the Tauc gap did no better than predicting no change. There were too few cases to judge dielectric constant κ. No formation energy or thermal conductivity was compared.", "properties": {"density": {"bar": "met", "least_change_taken_as_resolved": "10%"}, "Young's modulus": {"bar": "missed, with an error in a change of 20%, against a bar of 13% and 44% for predicting no change", "least_change_taken_as_resolved": "22%"}, "refractive index": {"bar": "missed, with an error in a change of 11%, against a bar of 3.5% and 22% for predicting no change", "least_change_taken_as_resolved": "13%"}, "mean bond length": {"bar": "missed, with an error in a change of 2.7% among films, against a bar of 2% and 22% for predicting no change", "least_change_taken_as_resolved": "4%"}, "mean coordination number": {"bar": "missed, with an error in a change of 13% (15% among films), against a bar of 10% and 69% for predicting no change", "least_change_taken_as_resolved": "17%"}}, "failed": {"Tauc gap, between like materials": "an error in a change of 29%, against a bar of 9% and 24% for predicting no change"}}, "atoms_in_the_cell": {"Ge": 21, "In": 20, "P": 12, "Se": 47}, "density_g_per_cm3": 5.0, "youngs_modulus_gpa": 35.449, "mean_coordination": 3.26, "mean_bond_length_angstrom": 2.551, "formation_energy_ev_per_atom": -0.3, "bulk_modulus_gpa": 27.34, "shear_modulus_gpa": 13.805, "failures": [], "structure_from_the_learned_potential": {"cubic_cell_side_angstrom": 13.739, "positions_angstrom": {"Ge": [[8.86, 7.245, 2.561], [8.81, 10.857, 6.869], [3.192, 4.407, 5.26], [11.874, 4.8, 6.47], [1.702, 2.346, 5.071], [3.582, 5.052, 1.662], [9.386, 4.002, 5.721], [13.475, 2.721, 6.526], [5.444, 8.709, 9.342], [7.647, 8.152, 10.359], [12.487, 3.644, 9.981], [7.824, 13.427, 0.954], [7.909, 12.542, 8.722], [2.844, 10.517, 8.63], [1.966, 12.584, 12.537], [6.457, 8.158, 2.572], [8.85, 9.483, 13.407], [9.422, 11.149, 2.848], [5.34, 11.836, 2.706], [12.34, 3.393, 12.684], [5.681, 4.748, 5.586]], "In": [[6.613, 2.124, 8.346], [11.335, 7.338, 10.142], [1.102, 11.067, 2.753], [3.853, 4.715, 8.891], [9.524, 1.312, 11.146], [12.915, 8.787, 13.231], [4.271, 2.793, 12.424], [2.628, 1.245, 9.627], [11.965, 5.366, 2.68], [11.974, 12.96, 13.69], [8.214, 3.359, 2.336], [6.751, 5.713, 13.37], [1.959, 8.789, 10.401], [11.698, 8.688, 5.038], [2.96, 8.734, 0.717], [10.95, 10.922, 10.281], [10.566, 0.952, 7.712], [4.896, 1.232, 2.989], [0.593, 0.886, 1.806], [0.471, 12.652, 6.285]], "P": [[9.988, 7.239, 6.421], [3.638, 9.871, 6.43], [5.055, 11.546, 6.127], [4.861, 10.984, 9.752], [4.804, 8.096, 7.169], [8.872, 6.253, 4.801], [6.752, 8.42, 6.287], [6.859, 10.468, 5.507], [8.59, 8.554, 7.51], [7.155, 10.348, 3.39], [5.587, 12.287, 8.171], [6.729, 6.862, 4.759]], "Se": [[4.09, 2.078, 7.661], [12.597, 12.679, 2.44], [2.51, 12.938, 1.251], [8.142, 0.511, 6.849], [3.089, 2.834, 1.005], [2.301, 0.047, 4.769], [11.106, 8.059, 2.46], [2.596, 6.001, 3.557], [0.489, 8.682, 1.687], [12.867, 5.641, 8.618], [6.222, 11.804, 0.353], [6.951, 2.916, 4.727], [6.446, 4.833, 7.907], [11.77, 9.326, 8.501], [4.046, 7.108, 10.429], [12.238, 0.686, 5.735], [8.914, 6.197, 10.106], [13.179, 6.203, 4.952], [13.232, 5.047, 0.375], [6.33, 4.054, 11.52], [1.43, 12.501, 8.749], [0.398, 3.005, 3.182], [2.191, 5.51, 7.072], [13.553, 1.264, 12.942], [6.892, 1.821, 0.663], [7.08, 0.81, 10.542], [10.069, 2.991, 13.031], [0.015, 1.899, 8.82], [0.322, 10.24, 5.218], [8.629, 13.491, 3.134], [8.499, 10.357, 11.026], [11.29, 13.461, 9.892], [9.478, 12.905, 13.009], [10.223, 3.169, 9.149], [3.118, 10.269, 12.388], [6.737, 8.219, 12.75], [10.608, 7.785, 12.736], [3.964, 0.228, 11.646], [10.452, 11.144, 5.122], [9.159, 5.462, 0.951], [3.69, 9.916, 2.917], [5.928, 5.07, 2.029], [3.379, 6.375, 13.494], [10.546, 3.231, 3.615], [2.386, 3.708, 10.836], [0.188, 7.239, 11.397], [12.905, 11.121, 12.066]]}}, "structure_relaxed_by_dft": {"cubic_cell_side_angstrom": 13.795, "positions_angstrom": {"Ge": [[9.055, 7.325, 2.558], [8.793, 10.958, 6.955], [3.057, 4.758, 5.362], [12.075, 4.506, 6.533], [2.31, 2.273, 5.288], [3.568, 5.126, 1.649], [9.524, 4.004, 5.807], [0.117, 2.627, 6.621], [5.514, 8.781, 9.333], [7.664, 8.234, 10.486], [12.309, 3.381, 10.022], [7.791, 13.557, 0.973], [7.845, 12.699, 8.849], [2.804, 10.509, 8.562], [1.844, 12.744, 12.403], [6.621, 8.147, 2.471], [8.884, 9.603, 13.457], [9.492, 11.368, 2.867], [5.394, 11.792, 2.682], [12.522, 3.451, 12.689], [5.599, 5.022, 5.598]], "In": [[7.01, 2.391, 8.329], [11.378, 7.336, 10.197], [1.241, 10.964, 2.931], [3.952, 4.947, 8.89], [9.426, 1.434, 11.115], [12.967, 8.854, 13.285], [4.34, 2.924, 12.498], [2.737, 1.614, 9.669], [12.422, 4.454, 2.894], [11.959, 13.123, 0.038], [8.111, 3.394, 2.492], [7.034, 5.685, 13.422], [1.968, 8.767, 10.378], [11.601, 8.867, 5.003], [2.98, 8.8, 0.599], [10.964, 11.046, 10.342], [10.482, 0.877, 7.578], [4.777, 1.05, 3.113], [0.657, 0.542, 2.201], [0.341, 12.38, 6.271]], "P": [[10.073, 7.317, 6.438], [3.687, 9.956, 6.37], [5.113, 11.653, 6.128], [4.815, 11.004, 9.721], [4.823, 8.182, 7.147], [9.01, 6.302, 4.77], [6.803, 8.451, 6.271], [6.903, 10.505, 5.495], [8.643, 8.588, 7.49], [7.294, 10.33, 3.399], [5.537, 12.325, 8.19], [6.881, 6.933, 4.689]], "Se": [[4.335, 2.337, 7.728], [12.552, 12.527, 2.489], [2.448, 12.798, 1.035], [8.067, 0.335, 6.734], [3.153, 2.881, 1.03], [2.068, 13.044, 4.42], [11.03, 8.574, 2.438], [2.508, 6.165, 3.473], [0.542, 8.668, 1.658], [12.811, 5.467, 8.737], [6.241, 11.874, 0.327], [6.79, 3.065, 4.867], [6.452, 5.31, 7.847], [11.649, 9.361, 8.548], [4.17, 7.217, 10.518], [12.47, 0.678, 5.843], [8.905, 6.277, 10.141], [12.995, 6.065, 4.904], [13.192, 5.103, 0.509], [6.459, 4.089, 11.539], [1.491, 12.502, 8.635], [0.755, 2.829, 3.362], [2.183, 5.93, 7.22], [13.64, 1.296, 13.327], [6.846, 1.899, 0.725], [6.972, 0.839, 10.541], [10.192, 3.014, 13.005], [0.182, 1.793, 8.953], [0.211, 9.884, 5.34], [8.393, 13.624, 3.226], [8.483, 10.486, 11.09], [11.238, 13.607, 9.866], [9.466, 13.028, 13.103], [9.658, 3.09, 8.837], [3.013, 10.345, 12.314], [6.773, 8.235, 12.828], [10.639, 7.858, 12.791], [3.902, 0.369, 11.645], [10.428, 11.334, 5.224], [9.333, 5.399, 1.077], [3.854, 9.767, 2.866], [5.954, 5.221, 2.008], [3.378, 6.405, 13.507], [10.444, 2.851, 3.734], [2.504, 3.995, 10.9], [0.139, 7.259, 11.409], [12.872, 11.234, 12.175]]}}, "run_times": ["melt and quench on a learned NEP in LAMMPS, and an anneal on PET-MAD-S 1.6, 6 runs (100 atoms): 1,183 to 1,286 s each on 4 vCPUs (AMD EPYC).", "r²SCAN+rVV10 relaxation in VASP, 6 runs (100 atoms): 559 to 1,571 s each on 16 vCPUs (AMD EPYC, Intel Xeon).", "r²SCAN response to a field in VASP, 4 runs (100 atoms): 980 to 2,295 s each on 16 vCPUs (AMD EPYC, Intel Xeon).", "r²SCAN+rVV10 force constants in VASP, 3 runs (100 atoms): 618 to 935 s each on 16 vCPUs (AMD EPYC, Intel Xeon).", "r²SCAN+rVV10 elastic constants in VASP, 6 runs (100 atoms): 713 to 1,368 s each on 16 vCPUs (AMD EPYC, Intel Xeon).", "HSE06 levels in VASP, 4 runs (100 atoms): 134 to 216 s each on 16 vCPUs (AMD EPYC).", "r²SCAN optical spectrum in VASP, 4 runs (100 atoms): 541 to 644 s each on 16 vCPUs (AMD EPYC).", "r²SCAN+rVV10 force constants in VASP, with no result: 341 s on 16 vCPUs (AMD EPYC)."]}